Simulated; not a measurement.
{"formula": "Zn5Ga", "space_group": "P-62m", "property": "electric field gradients and quadrupole couplings", "method": {"name": "r²SCAN", "program": "dft", "known_error": "In our tests on 74 crystals, 83 quadrupole couplings of various elements lay typically 10% from the measured ones, and within 25% four times in five, though small ones can be far off."}, "notes": ["The gradients are for atoms at rest. Vzz is the tensor's principal value of largest size. A coupling is the size of eQVzz/h, for the isotope's tabulated quadrupole moment Q (Stone, IAEA, INDC(NDS)-0833, 2021). A site's number counts its element's sites in the structure's order."], "caution": "Some of these results are doubtful; see the notes after them.", "values": {"sites": {"Zn1": {"Vzz_1e21_V_per_m2": 5.61, "asymmetry": 0.0, "isotope": "67Zn", "quadrupole_coupling_size_MHz": 16.5, "highest_NQR_line_MHz": 4.96}, "Zn2": {"Vzz_1e21_V_per_m2": 6.83, "asymmetry": 0.01, "isotope": "67Zn", "quadrupole_coupling_size_MHz": 20.1, "highest_NQR_line_MHz": 6.04}, "Ga": {"Vzz_1e21_V_per_m2": 9.38, "asymmetry": 0.0, "Vzz_axis": "along c", "isotope": "69Ga", "quadrupole_coupling_size_MHz": 38.8, "highest_NQR_line_MHz": 19.4}}}, "structure": {"cell": {"a": 4.476, "c": 5.313}, "sites": [["Zn", "2c", "1/3", "2/3", 0], ["Zn", "3g", 0.3331, 0, 0.5], ["Ga", "1a", 0, 0, 0]], "relaxed_in": "r²SCAN", "starting_structure": "a calculated one from the Open Quantum Materials Database"}, "ground_state": {"method": "r²SCAN", "program": "dft", "energy_above_hull_meV_per_atom": 51, "magnetic_order": "none"}, "notes_on_the_results": {"notes": ["By Löwdin's projections, Ga's p orbital along the axis of Vzz holds 1.12 electrons, and the two across it 1.19 each on average. These counts move charge from anions to cations, so they compare only between sites with like neighbours, and to about 0.03 electron. In our tests an imbalance of under 0.2 electron followed the gradient poorly.", "At Zn1 and Zn2, a coarser mesh of k-points may change the gradient by up to a quarter, or by 0.04 × 10²¹ V/m² where it is small.", "The remaining notes are on the crystal's structure and ground state.", "The crystal's relaxation moved far from the starting structure."]}, "run_times": {"this_property": ["r²SCAN single point with electric field gradients, 2 runs (6 atoms): 28 s (2,352 k-points) and 51 s (5,184 k-points) on 4 vCPUs (Intel Xeon).", "r²SCAN single point (6 atoms, 1,089 k-points): 15 s on 4 vCPUs (Intel Xeon).", "Together these used 6.3 vCPU-minutes."]}}